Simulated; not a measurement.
{"formula": "Hf3Zr3NiBi2", "space_group": "P-62m", "property": "optical response and colour of a metal", "method": {"name": "r²SCAN", "program": "dft", "known_error": "In our tests on 21 metals, its reflectance near 633 nm missed the measured one by 4 percentage points in the median, but by 19 to 28 in copper, TiN and AuAl₂, and in an earlier test by 38 in VN."}, "notes": ["The spectrum is that of independent particles, without local fields or spin–orbit coupling. The free electrons' damping isn't calculated, but taken as 0.1 eV. The transitions between bands are smeared by 0.1 eV, and their lifetimes, which would smooth peaks and dips, are left out.", "A reflectance is a flat surface's at normal incidence, and the colour is that of its mirror reflection in daylight. They and ε are means over polarisations. The film is free-standing and has that mean ε, and the sunlight is AM1.5G. The sphere is far smaller than the wavelength, and a value for a range is a mean over photon energy. The dip is the lowest clear local minimum from 390 to 750 nm, and its place is only rough.", "The lowest plasmon is taken as the first energy at which ε₁ rises through zero with an ε₂ under 2, or under 5 if that zero is sharp. The strongest peak of energy loss can lie far higher. Over 8 eV ε₁ often grazes zero, so the plasmon can be many eV wide, and another zero could have counted. Its energy hasn't been tested against measurement."], "caution": "Some of these results are doubtful; see the notes after them.", "structure": {"cell": {"a": 7.815, "c": 3.699}, "sites": [["Hf", "3f", 0.2327, 0, 0], ["Zr", "3g", 0.6058, 0, 0.5], ["Ni", "1b", 0, 0, 0.5], ["Bi", "2c", "1/3", "2/3", 0]], "relaxed_in": "r²SCAN", "starting_structure": "a calculated one from the Open Quantum Materials Database"}, "values": {"unscreened_plasma_energy_of_free_electrons_eV": 3.09, "least_unscreened_plasma_energy_over_polarisations_eV": 1.36, "polarisation_of_plasmon_and_onset": "along c", "lowest_plasmon_eV": 17.48, "interband_onset_eV": null, "reflectance_percent": {"450 nm": 43, "550 nm": 50, "633 nm": 51, "650 nm": 52}, "permittivity_at_633_nm": {"ε1": 2.4, "ε2": 18}, "dip_in_reflectance": {"wavelength_nm": 420, "reflectance_percent": 42}, "interband_ε2": {"0.5 eV": 30, "0.75 eV": 31, "1 eV": 28, "1.25 eV": 29, "1.5 eV": 27, "2 eV": 18, "3 eV": 13, "5 eV": 10}, "colour_CIELAB": {"L*": 76, "a*": -2, "b*": 6, "C*": 6}, "sunlight_absorbed_by_an_opaque_piece_percent": 47, "daylight_through_a_10_nm_film_percent": 25, "width_of_hyperbolic_range_eV": 0.21, "absorption_of_a_small_sphere_in_water_um2_per_um3": {"400 to 700 nm": 14, "700 to 1350 nm": 4.6}, "mean_interband_ε2_from_800_to_2500_nm": 29}, "ground_state": {"method": "r²SCAN", "program": "dft", "energy_above_hull_meV_per_atom": 0, "magnetic_order": "none"}, "notes_on_the_results": {"notes": ["The free electrons' plasma energy is 3.09 eV (1.4 across c and 5.0 along c). The plasmon is given for light polarised along c, where the crystal conducts best. That polarisation's ε₁ first rises through zero at 0.95 eV, but with an ε₂ of 20 that is too damped to count as a plasmon. The lowest zero that is sharp, or has little loss, is the plasmon at 17.48 eV.", "Up to 8 eV, the mean ε₂ of the transitions between bands has a local peak of 34 at 0.6 eV. For light polarised along c, the ε₂ of the transitions between bands is already over 1 at 0.3 eV, the lowest energy that is looked at, so no onset is given. A clear window, in which it stays under 1 just above the plasmon, is looked for only where the plasmon lies under 5 eV.", "At 633 nm, by axis, ε is 4.4 + 18i across c and −1.6 + 19i along c. Depending on the polarisation, it reflects 49% across c and 54% along c, a contrast of 6 points by the unrounded values.", "The absorption of a small sphere of it in water has no strong, clear peak between 0.5 and 5 eV, but rises to 48 μm² per μm³ by 5 eV. The sphere's plasmon needs ε₁ near −3.5 and a small ε₂.", "From 0.3 eV, the lowest energy that is looked at, to 0.51 eV the crystal is hyperbolic: ε₁ is negative for one polarisation and positive for another, and in both larger in size than ε₂. The loss matters least at 0.36 eV, where ε is 42 + 35i across c and −144 + 61i along c. Its upper end is set by the positive ε₁, and just beyond it ε is 42 + 42i across c.", "Its free electrons move almost only along one direction. Such a metal often opens a gap by a Peierls distortion, which needs a larger cell or less symmetry than the relaxation allows."]}, "run_times": {"this_property": ["r²SCAN single point with independent-particle optics (9 atoms, 432 k-points, 174 bands, k·p interpolation between the k-points): 2.3 min on 4 vCPUs (AMD EPYC)."]}}